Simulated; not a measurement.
{"case": "Sn in place of Si at the interface of CoSi₂(001) on Si(001), with half a plane of Co", "method": "The results below are calculated by density functional theory, and not measured. Each follows the name of its functional. The learned potential PET-MAD relaxed 177 starting structures. From its lowest and undistorted sites, r²SCAN in our DFT code (PAW, 500 eV, Gaussian smearing of 0.1 eV) relaxed 18 to 0.02 eV/Å on a shifted 3×3 k-mesh, and gave the listed sites' values on 6×6. The slab has a dipole correction. Its two ends are held, at the distance that PET-MAD's relaxation or else the clean cell gave, unless r²SCAN's stress across it was over 0.3 GPa and so reset that. HSE06, also in our DFT code, ran on the whole cell at r²SCAN's structures. Its value is its difference from r²SCAN on 4×4, added to r²SCAN's. Taking that on 3×3 instead moves the energies and shifts that are given by up to 0.01 eV. For 5 of HSE06's sites our DFT code warned that a state with a gap or unpaired electrons might lie lower, which wasn't pursued. Band edges are the bulk crystal's in the same functional, placed in the cell by the potential at its atoms. For the lower density, only each region's lowest site, and any undistorted rival of a distorted one, were relaxed again by r²SCAN in a wider cell, with spin where they had it and values on 3×3. The meshes leave a change of under about 0.03 eV between the densities unresolved. A site has spin only where a moment is given. Nothing has spin–orbit coupling.", "check_against_measurements": "This method failed its check against measurements: r²SCAN missed 14 segregation and partition energies at silicides and germanides by 0.46 eV (root mean square), against 0.28 eV for guessing zero, though nearly all of those rest on one study each and about half weren't at equilibrium. Its shifts at the lowest site missed 22 measured changes in the effective barrier, mostly at unknown densities of dopant, by 0.26 eV, against 0.29 eV for guessing no change, and had the right sign for only 11 of the 15 that were 0.1 eV or more. No measurement tested the segregation energy from the semiconductor's interior, which site is lowest, the barriers themselves, or any value in HSE06 or at the lower density.", "numerical_checks": "In 24 cases at contacts, r²SCAN single points in VASP came within 0.08 eV of our DFT code's for one segregation energy each and any shift, and a finer k-mesh moved those by up to 0.04 eV. A longer search found no lower site for that energy but for a form of Se in Si that only a dense sheet can take. A slab thinner by a fifth moved four dopants' energies at one contact by up to 0.07 eV from the semiconductor's interior and 0.13 eV from the metal's.", "limits": "This is one ordered interface at 0 K, with one dopant atom in each cell. It has no steps, dislocations, vacancies, clusters or second phases, which can dominate a real sample, and nothing tests whether so much of the dopant would dissolve.", "interface": "Calculated figures here are r²SCAN's, unless another method is named. CoSi₂ (fluorite type, space group Fm-3m, with a = 5.32 Å before straining) is laid with its (001) face on Si(001), and its [1 0 0] direction along the semiconductor's [1 0 0]. The semiconductor has r²SCAN's own lattice, and the contact is strained to fit it, by +2.4% both along that direction and across it. That leaves it under a mean tension of 3.8 GPa, which a relaxed film lacks. That stress lowers a dopant's energy inside the contact by about 0.12 eV for each 5 Å³ that it adds, and does the opposite for one that shrinks the crystal. The Si ends in a plane of 4 Si, with 2 bonds between those atoms. The next plane has 2 Co, and the one over it 8 Si. The bonds from the semiconductor to the contact, up to 1.2 times the sum of the covalent radii, are 6 Si–Co of 2.31 to 2.32 Å and 4 Si–Si of 2.37 to 2.48 Å. The slab has 30 Å of the semiconductor under 14 Å of the contact. The contact's far face is held on the strained crystal's sites, and is bare. Hydrogen closes every bond of the semiconductor's far face. The learned potential PET-MAD searched over where each crystal ends and how the two lie, with single atoms of Co and Si added or removed, and r²SCAN relaxed 10 of its lowest structures. The lowest of those was taken. Short anneals with that potential then found no lower arrangement of the same atoms. The search may have missed a lower structure, and kept only abrupt ones, so any mixing or further reaction of the two crystals is left out. The structure wasn't compared with a measured one.", "definitions": "The segregation energy is that of the cell with Sn on the lowest site found at the interface, less that with it on the lowest found in one side's interior, both in place of Si. It is negative where the dopant prefers the interface, which reaches from about 3.8 Å under the boundary to 3.8 Å over it. The boundary is the height at which Si, below, meets CoSi₂. The energies in sites count from that lowest site at the interface. Every cell is neutral and has one dopant, so in an interior too the dopants form a sheet. Its carriers can pass to the other side, 1 to 2 nm away, so that reference isn't a bulk crystal's at a set Fermi level. The shift is the doped cell's barrier for electrons less the clean cell's, from the electrostatic potential at the deep atoms of each side, so that it includes any band bending in the first 1 to 2 nm. The barrier for holes changes by as much the other way. A barrier lies between the Fermi level and a band edge of bulk Si, and is negative where the Fermi level is in that band. Sn was also tried in place of Co or as an interstitial, with DFT only where the potential put that near the lowest. Sites that replace different atoms are compared at the chemical potentials that the crystals Si and CoSi₂ set.", "warnings": ["In r²SCAN the fit leaves CoSi₂ under a mean tension of 3.8 GPa, which can move a misfitting dopant's energy there by tenths of an eV from a relaxed film's."], "dopant_density_in_1e14_per_cm2": 1.69, "segregation_energy_eV": {"from the interior of Si": {"r2SCAN": -0.33, "HSE06": -0.34}, "from the interior of CoSi₂": {"r2SCAN": -1.23, "HSE06": -1.15}}, "electron_barrier_shift_eV": {"r2SCAN": -0.04, "HSE06": -0.04}, "lowest_site_at_the_interface": {"relaxed_in": "r2SCAN", "place": "the second atomic layer of CoSi₂", "sort": "in place of Si", "height_over_the_boundary_A": 1.5, "neighbours": "2 Co at 2.52 to 2.57 Å and 3 Si at 2.53 to 2.84 Å", "replaces_atom": 101}, "partition_energy_eV": {"inside CoSi₂ less inside Si": {"r2SCAN": 0.9, "HSE06": 0.81}}, "barriers_eV": {"r2SCAN": {"clean": {"for electrons": 0.59, "for holes": 0.19}, "doped": {"for electrons": 0.55, "for holes": 0.23}}, "HSE06": {"clean": {"for electrons": 0.81, "for holes": 0.35}, "doped": {"for electrons": 0.77, "for holes": 0.39}}}, "at_a_lower_density_in_r2SCAN": {"dopant_density_in_1e14_per_cm2": 0.84, "segregation_energy_eV": {"from the interior of Si": -0.29, "from the interior of CoSi₂": -1.27}, "electron_barrier_shift_eV": -0.02, "neighbours_at_the_interface": "2 Co at 2.51 to 2.58 Å and 2 Si at 2.52 to 2.85 Å"}, "sites": [{"relaxed_in": "r2SCAN", "place": "the interior of Si", "sort": "in place of Si", "height_over_the_boundary_A": -14.0, "neighbours": "4 Si at 2.52 Å", "replaces_atom": 54, "counts_as_the_interface": false, "energy_eV": {"r2SCAN": 0.33, "HSE06": 0.34}}, {"relaxed_in": "r2SCAN", "place": "the seventh atomic layer of Si", "sort": "in place of Si", "height_over_the_boundary_A": -8.6, "neighbours": "4 Si at 2.53 Å", "replaces_atom": 58, "counts_as_the_interface": false, "energy_eV": {"r2SCAN": 0.3}}, {"relaxed_in": "r2SCAN", "place": "the third atomic layer of Si", "sort": "in place of Si", "height_over_the_boundary_A": -3.1, "neighbours": "4 Si at 2.52 to 2.54 Å", "replaces_atom": 86, "counts_as_the_interface": true, "energy_eV": {"r2SCAN": 0.21, "HSE06": 0.22}, "electron_barrier_shift_eV": {"r2SCAN": -0.02, "HSE06": -0.01}}, {"relaxed_in": "r2SCAN", "place": "the first atomic layer of Si", "sort": "in place of Si", "height_over_the_boundary_A": -0.6, "neighbours": "4 Si at 2.52 to 2.65 Å", "replaces_atom": 82, "counts_as_the_interface": true, "energy_eV": {"r2SCAN": 0.18}, "electron_barrier_shift_eV": {"r2SCAN": -0.04}}, {"relaxed_in": "r2SCAN", "place": "the second atomic layer of CoSi₂", "sort": "in place of Si", "height_over_the_boundary_A": 1.4, "neighbours": "3 Co at 2.49 to 2.57 Å and 2 Si at 2.84 Å", "replaces_atom": 109, "moved_off_that_site_A": 0.5, "counts_as_the_interface": true, "energy_eV": {"r2SCAN": 0.02, "HSE06": -0.02}, "electron_barrier_shift_eV": {"r2SCAN": 0.0, "HSE06": -0.01}}, {"relaxed_in": "r2SCAN", "place": "the second atomic layer of CoSi₂", "sort": "in place of Si", "height_over_the_boundary_A": 1.5, "neighbours": "2 Co at 2.52 to 2.57 Å and 3 Si at 2.53 to 2.84 Å", "replaces_atom": 101, "counts_as_the_interface": true, "energy_eV": {"r2SCAN": 0.0, "HSE06": 0.0}, "electron_barrier_shift_eV": {"r2SCAN": -0.04, "HSE06": -0.04}}, {"relaxed_in": "r2SCAN", "place": "the interior of CoSi₂", "sort": "in place of Si", "height_over_the_boundary_A": 9.6, "neighbours": "4 Co at 2.45 Å and 6 Si at 2.71 to 2.79 Å", "replaces_atom": 148, "counts_as_the_interface": false, "energy_eV": {"r2SCAN": 1.23, "HSE06": 1.15}}], "change_in_an_electrons_potential_energy": {"about": "In r²SCAN, with the dopant on that lowest site: the median over the other atoms in slices of 4 Å, against the deep atoms of Si.", "height_over_the_boundary_A": [-30, -26, -22, -18, -14, -10, -6, -2, 2, 6, 10, 13], "eV": [0.0, 0.0, 0.0, 0.0, 0.0, 0.0, -0.01, -0.01, 0.04, 0.05, 0.04, 0.04]}, "structures": {"about": "Cartesian positions in Å, both relaxed in r²SCAN. The doped one has the lowest site at the interface, and began from PET-MAD's relaxed structure. Atoms count from 1.", "cell": [[7.6993, 0.0, 0.0], [0.0, 7.6993, 0.0], [0.0, 0.0, 59.4562]], "boundary_z": 38.17, "held_atoms": [1, 2, 9, 10, 17, 18, 25, 26, 33, 34, 35, 36, 37, 38, 39, 40, 144, 145, 146, 152, 153, 154, 160, 161, 162, 168, 169, 170], "clean": ["Si 3.557 3.856 7.873", "Si 3.905 5.781 9.158", "Si 5.825 1.931 10.518", "Si 5.788 3.856 11.878", "Si 0.014 0.006 13.238", "Si 0.016 1.931 14.600", "Si 1.941 5.781 15.961", "Si 1.941 0.007 17.323", "Si 3.557 0.006 7.874", "Si 3.905 1.931 9.159", "Si 5.825 5.781 10.518", "Si 5.788 0.006 11.878", "Si 0.014 3.856 13.239", "Si 0.016 5.781 14.600", "Si 1.941 1.931 15.961", "Si 1.941 3.856 17.321", "Si 7.406 3.856 7.874", "Si 0.055 5.781 9.159", "Si 1.976 1.931 10.518", "Si 1.939 3.856 11.878", "Si 3.863 0.007 13.238", "Si 3.866 1.931 14.600", "Si 5.791 5.781 15.961", "Si 5.790 0.007 17.323", "Si 7.406 0.007 7.874", "Si 0.055 1.931 9.159", "Si 1.976 5.781 10.518", "Si 1.939 0.006 11.878", "Si 3.863 3.856 13.239", "Si 3.866 5.781 14.600", "Si 5.791 1.931 15.961", "Si 5.790 3.856 17.321", "H 2.083 3.855 7.671", "H 4.123 3.855 6.500", "H 2.083 0.006 7.673", "H 4.122 0.007 6.500", "H 0.273 3.855 6.500", "H 5.933 3.857 7.672", "H 5.933 0.007 7.671", "H 0.273 0.007 6.500", "Si 3.866 3.856 18.682", "Si 3.866 5.780 20.045", "Si 5.790 1.933 21.406", "Si 5.790 3.856 22.771", "Si 0.016 0.007 24.124", "Si 0.016 1.927 25.491", "Si 1.940 5.788 26.851", "Si 1.940 0.006 28.226", "Si 3.865 3.859 29.555", "Si 3.866 0.007 18.684", "Si 3.866 1.933 20.045", "Si 5.790 5.780 21.406", "Si 5.790 0.007 22.764", "Si 0.016 3.856 24.133", "Si 0.016 5.786 25.489", "Si 1.940 1.925 26.853", "Si 1.940 3.858 28.199", "Si 3.865 0.006 29.593", "Si 0.016 3.856 18.682", "Si 0.016 5.780 20.045", "Si 1.941 1.933 21.406", "Si 1.941 3.856 22.771", "Si 3.865 0.007 24.124", "Si 3.865 1.927 25.491", "Si 5.790 5.788 26.851", "Si 5.790 0.006 28.226", "Si 0.016 3.859 29.555", "Si 0.016 0.007 18.684", "Si 0.016 1.933 20.045", "Si 1.941 5.780 21.406", "Si 1.941 0.007 22.764", "Si 3.865 3.856 24.133", "Si 3.865 5.786 25.490", "Si 5.790 1.925 26.853", "Si 5.790 3.858 28.199", "Si 0.016 0.006 29.593", "Si 3.865 5.761 30.938", "Si 5.790 1.959 32.291", "Si 5.790 3.851 33.711", "Si 0.015 0.000 34.945", "Si 0.015 1.873 36.401", "Si 1.940 6.361 37.618", "Si 3.865 1.953 30.931", "Si 5.790 5.756 32.300", "Si 5.790 0.013 33.601", "Si 0.015 3.849 35.095", "Si 0.015 5.826 36.381", "Si 1.940 1.075 37.645", "Si 0.016 5.761 30.938", "Si 1.940 1.958 32.291", "Si 1.940 3.851 33.711", "Si 3.865 0.000 34.945", "Si 3.865 1.873 36.401", "Si 5.790 6.361 37.619", "Si 0.016 1.953 30.932", "Si 1.940 5.756 32.300", "Si 1.940 0.013 33.601", "Si 3.865 3.849 35.095", "Si 3.865 5.827 36.380", "Si 5.790 1.075 37.645", "Si 5.792 5.860 39.940", "Si 3.865 7.671 40.126", "Co 1.940 3.902 41.132", "Si 3.865 3.863 42.520", "Si 1.940 5.732 42.592", "Co 0.015 1.969 43.853", "Co 3.865 1.752 38.726", "Si 5.790 1.854 39.991", "Si 3.865 3.625 39.972", "Co 1.940 7.674 41.364", "Si 3.865 0.022 42.622", "Si 1.940 1.966 42.557", "Co 0.015 5.757 43.863", "Si 1.939 5.860 39.940", "Si 0.015 7.670 40.125", "Co 5.790 3.902 41.132", "Si 0.015 3.862 42.520", "Si 5.789 5.732 42.592", "Co 3.865 1.969 43.853", "Co 0.015 1.753 38.726", "Si 1.940 1.854 39.990", "Si 0.015 3.625 39.971", "Co 5.790 7.674 41.364", "Si 0.015 0.023 42.622", "Si 5.790 1.966 42.557", "Co 3.865 5.757 43.863", "Si 1.940 1.945 45.166", "Si 0.015 3.859 45.186", "Co 5.790 0.016 46.464", "Si 1.940 5.786 45.166", "Si 0.015 0.015 45.166", "Co 5.790 3.866 46.477", "Si 5.790 1.945 45.166", "Si 3.865 3.859 45.186", "Co 1.940 0.016 46.464", "Si 5.790 5.786 45.166", "Si 3.865 0.015 45.166", "Co 1.940 3.866 46.477", "Si 0.015 0.023 47.770", "Si 5.790 1.938 47.780", "Co 3.865 5.795 49.073", "Si 5.789 5.793 50.374", "Si 3.865 0.018 50.376", "Co 1.940 3.868 51.663", "Si 3.865 3.868 52.956", "Si 1.940 5.793 52.956", "Si 0.015 3.866 47.774", "Si 5.790 5.790 47.776", "Co 3.865 1.942 49.078", "Si 5.789 1.942 50.372", "Si 3.865 3.868 50.377", "Co 1.940 0.018 51.663", "Si 3.865 0.019 52.956", "Si 1.940 1.943 52.956", "Si 3.865 0.023 47.770", "Si 1.940 1.938 47.780", "Co 0.015 5.795 49.073", "Si 1.940 5.793 50.374", "Si 0.015 0.018 50.376", "Co 5.789 3.868 51.663", "Si 0.015 3.868 52.956", "Si 5.790 5.793 52.956", "Si 3.865 3.866 47.774", "Si 1.940 5.790 47.775", "Co 0.015 1.942 49.078", "Si 1.940 1.942 50.372", "Si 0.015 3.868 50.377", "Co 5.789 0.018 51.663", "Si 0.015 0.019 52.956", "Si 5.790 1.943 52.956"], "doped": ["Si 3.557 3.856 7.726", "Si 3.905 5.781 9.011", "Si 5.825 1.939 10.372", "Si 5.789 3.866 11.732", "Si 0.015 0.023 13.093", "Si 0.017 1.949 14.456", "Si 1.942 5.806 15.817", "Si 1.943 0.033 17.180", "Si 3.557 0.006 7.726", "Si 3.905 1.931 9.011", "Si 5.825 5.789 10.372", "Si 5.789 0.016 11.732", "Si 0.015 3.872 13.094", "Si 0.018 5.799 14.455", "Si 1.942 1.956 15.818", "Si 1.943 3.883 17.179", "Si 7.406 3.856 7.726", "Si 0.055 5.781 9.011", "Si 1.976 1.939 10.371", "Si 1.939 3.866 11.732", "Si 3.864 0.023 13.093", "Si 3.867 1.949 14.456", "Si 5.792 5.806 15.817", "Si 5.792 0.033 17.180", "Si 7.406 0.007 7.726", "Si 0.055 1.931 9.011", "Si 1.976 5.789 10.371", "Si 1.939 0.016 11.732", "Si 3.864 3.872 13.094", "Si 3.867 5.799 14.455", "Si 5.792 1.956 15.817", "Si 5.792 3.883 17.179", "H 2.083 3.855 7.524", "H 4.123 3.855 6.352", "H 2.083 0.006 7.525", "H 4.122 0.007 6.353", "H 0.273 3.855 6.353", "H 5.933 3.857 7.524", "H 5.933 0.007 7.523", "H 0.273 0.007 6.353", "Si 3.868 3.890 18.541", "Si 3.868 5.815 19.904", "Si 5.793 1.975 21.266", "Si 5.793 3.899 22.632", "Si 0.020 0.058 23.986", "Si 0.020 1.979 25.355", "Si 1.944 5.846 26.714", "Si 1.944 0.063 28.094", "Si 3.874 3.930 29.418", "Si 3.868 0.040 18.543", "Si 3.868 1.968 19.903", "Si 5.793 5.821 21.267", "Si 5.793 0.051 22.626", "Si 0.020 3.905 23.995", "Si 0.021 5.838 25.350", "Si 1.944 1.983 26.721", "Si 1.944 3.920 28.067", "Si 3.872 0.067 29.459", "Si 0.018 3.890 18.541", "Si 0.018 5.815 19.904", "Si 1.943 1.975 21.264", "Si 1.943 3.899 22.631", "Si 3.867 0.058 23.986", "Si 3.867 1.979 25.355", "Si 5.793 5.848 26.707", "Si 5.793 0.063 28.087", "Si 0.013 3.930 29.418", "Si 0.018 0.040 18.543", "Si 0.018 1.968 19.903", "Si 1.943 5.821 21.266", "Si 1.943 0.052 22.624", "Si 3.867 3.905 23.995", "Si 3.867 5.838 25.350", "Si 5.793 1.984 26.716", "Si 5.793 3.923 28.057", "Si 0.015 0.067 29.459", "Si 3.872 5.829 30.813", "Si 5.793 2.027 32.163", "Si 5.792 3.914 33.596", "Si 0.043 0.108 34.807", "Si 0.038 1.947 36.319", "Si 1.943 6.407 37.560", "Si 3.878 2.022 30.787", "Si 5.793 5.826 32.188", "Si 5.792 0.090 33.488", "Si 0.033 3.902 34.968", "Si 0.082 5.910 36.196", "Si 1.941 1.123 37.582", "Si 0.015 5.828 30.813", "Si 1.943 2.042 32.123", "Si 1.943 3.911 33.567", "Si 3.842 0.108 34.806", "Si 3.846 1.947 36.319", "Si 5.792 6.493 37.242", "Si 0.009 2.022 30.787", "Si 1.943 5.831 32.173", "Si 1.942 0.116 33.439", "Si 3.853 3.902 34.968", "Si 3.803 5.910 36.195", "Si 5.791 1.171 37.547", "Sn 5.791 5.733 39.658", "Si 3.846 7.749 40.117", "Co 1.941 3.908 41.116", "Si 3.852 3.834 42.528", "Si 1.942 5.742 42.574", "Co 0.026 1.939 43.862", "Co 3.867 1.776 38.663", "Si 5.790 1.827 39.955", "Si 3.871 3.597 39.983", "Co 1.939 7.686 41.325", "Si 3.864 0.001 42.609", "Si 1.940 1.959 42.552", "Co 0.024 5.744 43.856", "Si 1.940 5.861 39.902", "Si 0.033 7.749 40.116", "Co 5.791 3.766 41.231", "Si 0.030 3.834 42.527", "Si 5.792 5.707 42.594", "Co 3.854 1.939 43.862", "Co 0.014 1.776 38.663", "Si 1.941 1.876 39.944", "Si 0.011 3.599 39.982", "Co 5.789 7.671 41.345", "Si 0.015 0.001 42.609", "Si 5.790 1.905 42.580", "Co 3.860 5.744 43.856", "Si 1.940 1.925 45.173", "Si 0.017 3.841 45.179", "Co 5.790 -0.002 46.464", "Si 1.941 5.772 45.163", "Si 0.018 -0.007 45.166", "Co 5.791 3.853 46.472", "Si 5.790 1.928 45.165", "Si 3.865 3.842 45.179", "Co 1.941 -0.003 46.470", "Si 5.791 5.772 45.157", "Si 3.864 -0.007 45.166", "Co 1.941 3.852 46.475", "Si 0.015 0.012 47.771", "Si 5.790 1.925 47.778", "Co 3.866 5.786 49.073", "Si 5.790 5.791 50.374", "Si 3.865 0.011 50.377", "Co 1.940 3.868 51.663", "Si 3.865 3.868 52.956", "Si 1.940 5.793 52.956", "Si 0.015 3.857 47.773", "Si 5.790 5.774 47.775", "Co 3.866 1.934 49.077", "Si 5.790 1.940 50.371", "Si 3.865 3.861 50.377", "Co 1.940 0.018 51.663", "Si 3.865 0.019 52.956", "Si 1.940 1.943 52.956", "Si 3.866 0.012 47.771", "Si 1.940 1.926 47.781", "Co 0.015 5.786 49.073", "Si 1.940 5.791 50.375", "Si 0.015 0.011 50.377", "Co 5.789 3.868 51.663", "Si 0.015 3.868 52.956", "Si 5.790 5.793 52.956", "Si 3.866 3.857 47.773", "Si 1.940 5.775 47.778", "Co 0.015 1.934 49.077", "Si 1.940 1.940 50.371", "Si 0.015 3.861 50.377", "Co 5.789 0.018 51.663", "Si 0.015 0.019 52.956", "Si 5.790 1.943 52.956"]}, "run_times": ["r²SCAN relaxation in our DFT code, 23 runs (170 to 340 atoms): 138 to 565 s each on 16 vCPUs (AMD EPYC).", "search of the dopant's sites with the learned potential PET-MAD (170 atoms): 619 s on 16 vCPUs (AMD EPYC).", "r²SCAN single point in our DFT code, 28 runs (2 to 340 atoms): 3 to 709 s each on 16 vCPUs (AMD EPYC).", "HSE06 single point in our DFT code, 10 runs (170 atoms): 319 to 556 s each on 32 vCPUs (AMD EPYC).", "run in our DFT code that needed a larger machine, 2 runs (170 atoms): 393 to 397 s each on 32 vCPUs (AMD EPYC).", "HSE06 single point in our DFT code, 2 runs (170 atoms): 374 to 475 s each on 60 vCPUs (Intel Xeon).", "r²SCAN band edges of a bulk crystal in our DFT code, 2 runs (2 atoms): 5 s each on 16 vCPUs (AMD EPYC).", "HSE06 band edges of a bulk crystal in our DFT code (2 atoms): 7 s on 16 vCPUs (AMD EPYC)."]}